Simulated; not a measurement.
{"formula": "La3AlS6", "space_group": "Cmc2_1", "property": "spontaneous polarisation and its reversal", "method": {"name": "r²SCAN+rVV10, by the Berry phase along a path from a relaxed non-polar structure, at 0 K", "program": "The DFT code, with our own scripts for that structure, the path, the branch and the barrier", "known_error": "In our tests on 22 ferroelectric phases, the polarisation at 0 K was typically 28% from the one measured at finite temperature and usually too high, by half or more in all five with barriers under 5 meV per atom. At worst it was 6.6 times the measured one in SrBi₂Ta₂O₉ and 3.5 times in Sn₂P₂S₆, or 1.9 and 2.3 times other published values, which we took up only after seeing those misses. No measurement tests the barrier or the field."}, "notes": ["The polarisation by this route is the change from the reference, a non-polar structure halfway to the reversed crystal, on the one branch that the Berry phase follows over 7 points of a path from there to the crystal, which are interpolated and not relaxed. It is the charge that this route carries, and one that moves other atoms, or turns whole molecules, can give another size or the opposite sign.", "The reference was relaxed with its symmetry held, and is given with its own axes, origin and order of sites.", "The reference is the top of the path. Another route could be easier.", "The ideal field comes from the path's steepest slope of the energy against the polarisation, with the whole crystal turning over at once. Real crystals switch at far lower fields, by moving the walls between domains, if they don't break down first.", "Of six far references that were found, DFT was given only the two that a learned potential, PET-OMat, chose after relaxing each itself. No value here is the potential's.", "References were sought only in the crystal's primitive cell. An antipolar order that needs a larger cell wasn't tried, and could lie far lower, even below the crystal.", "Beside a near reference, a far one is taken for the top of the polar well only where a firm path with a low barrier leads to it.", "The remaining notes are on the crystal's structure and ground state.", "The gap in r²SCAN+rVV10 is typically 20 to 30% too narrow, by our tests."], "caution": "Some of these results are doubtful; see the notes after them.", "structure": {"cell": {"a": 11.137, "b": 13.865, "c": 6.699}, "sites": [["La", "4a", 0, 0.1043, 0], ["La", "8b", 0.1857, 0.3983, 0.07], ["Al", "4a", 0, 0.3037, 0.6166], ["S", "4a", 0, 0.2841, 0.2827], ["S", "4a", 0, 0.4567, 0.744], ["S", "8b", 0.1596, 0.2391, 0.7747], ["S", "8b", 0.1606, 0.0219, 0.2862]], "relaxed_in": "r²SCAN+rVV10", "starting_structure": "a calculated one from the Open Quantum Materials Database"}, "values": {"spontaneous_polarisation_μC_per_cm2": null, "switching_barrier_upper_bound_meV_per_atom": 268, "polar_well_depth_upper_bound_meV_per_atom": 268, "ideal_switching_field_upper_bound_MV_per_cm": 194, "polarisation_by_this_route_μC_per_cm2": 19.5, "its_components_along_the_axes_μC_per_cm2": {"c": 19.5}, "quanta_between_branches_μC_per_cm2": {"c": 20.8}, "shifts_along_the_polarisation_Å": {"La1": -0.17, "La2": 0.3, "Al": 0.62, "S1": -0.27, "S2": -0.21, "S3": 0.16, "S4": 0.08}, "reference_band_gap_eV": 0.99, "reference_energy_above_the_crystal_meV_per_atom": 268, "reference_structure": {"space_group": "C2/c", "cell": {"a": 11.105, "b": 13.518, "c": 6.896, "beta": 91.32}, "sites": [["La", "4e", 0, 0.6125, 0.25], ["La", "8f", 0.2089, 0.1126, 0.722], ["Al", "4e", 0, 0.1433, 0.25], ["S", "4a", 0, 0, 0], ["S", "4c", 0.25, 0.25, 0], ["S", "8f", 0.0948, 0.2457, 0.4522], ["S", "8f", 0.151, 0.4987, 0.0165]]}}, "ground_state": {"method": "r²SCAN+rVV10", "program": "dft", "energy_above_hull_meV_per_atom": 18, "magnetic_order": "none"}, "notes_on_the_results": {"notes": ["The polarisation is given as this route's and not as the crystal's, since the route carries so little charge for its barrier that a field is unlikely to drive it.", "The shifts of the crystal's sites run from the reference to the crystal, and are measured from the mean of the S atoms. The largest shift in any direction is 1.07 Å, of Al.", "The path has a gap at every point that was calculated.", "The search went on to far references, which take a large shear, or a shift of over 1.2 Å for some atom or 0.56 Å as a root mean square. Their paths' values are printed only for comparison, since a real crystal may well not switch by so long a route.", "A far one, in space group Cmcm, lies 271 meV per atom above the crystal. Its unrelaxed path's barrier is 271 meV per atom, and it carries 63.5 μC/cm².", "A far one, in space group P-1, lies 148 meV per atom above the crystal. Its unrelaxed path's barrier is 511 meV per atom, and it carries 19.5 μC/cm²."]}, "run_times": {"this_property": ["r²SCAN+rVV10 relaxation, 5 runs (20 atoms): from 10 s (24 k-points, 2 steps) to 28 s (16 k-points, 16 steps) on 16 vCPUs (AMD EPYC), summing to 86 s.", "r²SCAN+rVV10 single point, 3 runs (20 atoms): from 12 s (80 k-points) to 18 s (90 k-points) on 16 vCPUs (AMD EPYC), summing to 44 s.", "r²SCAN+rVV10 single point with band energies, 7 runs (20 atoms): from 10 s (48 k-points, bands at 14 k-points) to 26 s (48 k-points, bands at 83 k-points) on 16 vCPUs (AMD EPYC), summing to 1.9 min.", "r²SCAN+rVV10 single point with band energies, 2 runs (20 atoms, 16 k-points, bands at 8 k-points): 19 to 24 s each on 4 vCPUs (AMD EPYC).", "r²SCAN+rVV10 single point with Berry-phase polarisation, 28 runs (20 atoms): from 11 s to 31 s (both of those: 80 k-points) on 16 vCPUs (AMD EPYC), summing to 9.1 min.", "The learned potential PET-OMat, screening of polarisation-switching paths (20 atoms, 6 paths): 45 s on 4 vCPUs (AMD EPYC).", "Together these used 3.6 vCPU-hours."]}}